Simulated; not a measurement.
{"formula": "CaGeN2", "space_group": "Pna2_1", "property": "electric field gradients and quadrupole couplings", "method": {"name": "r²SCAN", "program": "dft", "known_error": "In our tests on 74 crystals, 83 quadrupole couplings of various elements lay typically 10% from the measured ones, and within 25% four times in five, though small ones can be far off."}, "notes": ["The gradients are for atoms at rest. Vzz is the tensor's principal value of largest size. A coupling is the size of eQVzz/h, for the isotope's tabulated quadrupole moment Q (Stone, IAEA, INDC(NDS)-0833, 2021). A site's number counts its element's sites in the structure's order.", "The remaining notes are on the crystal's structure and ground state.", "The gap in r²SCAN is typically 20 to 30% too narrow, by our tests."], "caution": "The crystal's structure or ground state is in some doubt; see the notes after the results.", "values": {"sites": {"Ca": {"Vzz_1e21_V_per_m2": -4.17, "asymmetry": 0.38, "isotope": "43Ca", "quadrupole_coupling_size_MHz": 4.11, "highest_NQR_line_MHz": 0.869}, "Ge": {"Vzz_1e21_V_per_m2": -2.83, "asymmetry": 0.78, "isotope": "73Ge", "quadrupole_coupling_size_MHz": 13.4, "highest_NQR_line_MHz": 2.12}, "N1": {"Vzz_1e21_V_per_m2": 4.77, "asymmetry": 0.42, "Vzz_axis": "at 22° to its shortest bond (to Ge)", "isotope": "14N", "quadrupole_coupling_size_MHz": 2.36, "highest_NQR_line_MHz": 2.01}, "N2": {"Vzz_1e21_V_per_m2": 4.63, "asymmetry": 0.39, "Vzz_axis": "at 26° to its shortest bond (to Ge)", "isotope": "14N", "quadrupole_coupling_size_MHz": 2.29, "highest_NQR_line_MHz": 1.94}}}, "structure": {"cell": {"a": 5.362, "b": 7.707, "c": 5.248}, "sites": [["Ca", "4a", 0.0535, 0.1231, 0], ["Ge", "4a", 0.058, 0.6257, 0.0308], ["N", "4a", 0.0179, 0.5861, 0.3811], ["N", "4a", 0.1036, 0.1653, 0.4595]], "relaxed_in": "r²SCAN", "starting_structure": "a guess, made by putting other elements into a known structure and scaling its cell"}, "ground_state": {"method": "r²SCAN", "program": "dft", "energy_above_hull_meV_per_atom": 16, "magnetic_order": "none"}, "notes_on_the_results": {"notes": ["By Löwdin's projections, N1's p orbital along the axis of Vzz holds 1.31 electrons, and the two across it 1.55 each on average; N2's p orbital along the axis of Vzz holds 1.31 electrons, and the two across it 1.55 each on average. These counts move charge from anions to cations, so they compare only between sites with like neighbours, and to about 0.03 electron. In our tests such counts followed large changes of a gradient, but not always those of about 10%.", "The remaining notes are on the crystal's structure and ground state.", "The crystal lies 16 meV per atom above another structure of this formula, one from our own calculations in space group Pca2_1.", "Another structure of this formula, one from the Materials Project in space group I-42d, lies 9 meV per atom below the crystal."]}, "run_times": {"this_property": ["r²SCAN single point with electric field gradients (16 atoms, 200 k-points): 25 s on 4 vCPUs (AMD EPYC).", "r²SCAN single point (16 atoms, 200 k-points): 34 s on 4 vCPUs (AMD EPYC).", "Together these used 3.9 vCPU-minutes."]}}